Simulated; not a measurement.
{"formula": "RuAsO4", "space_group": "I4_1md", "property": "magnetic ordering temperature, exchange couplings and magnons", "method": {"name": "r²SCAN linear response, with a classical Monte Carlo", "program": "The DFT code and UppASD 6.0.2"}, "notes": ["These values belong to the calculated collinear order, which may well not be the real one, and another order would have others.", "The spins are turned slightly, with all the electrons free to relax, and the energy is mapped on E = −Σ J e·e over pairs of unit vectors, so a positive J favours parallel spins.", "The Curie–Weiss temperature is much rougher than an ordering temperature, and can have the wrong sign where couplings compete.", "A coupling's neighbours are the number of such pairs that an atom of its first site has, on average.", "The remaining notes are on the crystal's structure and ground state.", "Without a U, r²SCAN can turn an insulating oxide or halide with moments into a metal.", "r²SCAN can give a metal moments that are too large, or that the real one lacks, and can choose the wrong order."], "caution": "Some of these results are doubtful; see the notes after them.", "values": {"neel_temperature_K": 39, "mean_field_temperature_K": 70, "curie_weiss_temperature_K": -93, "model_keeps_the_order": true, "magnon_bandwidth_meV": 44, "fastest_magnon_speed_km_per_s": 15, "slowest_magnon_speed_km_per_s": 4.6, "mean_spins_with_what_they_induce_μB": {"Ru": 0.86}, "chief_couplings": [{"pair": "Ru–Ru", "distance_Å": 3.51, "neighbours": 4, "spins": "opposed", "J_meV": -5.1}, {"pair": "Ru–Ru", "distance_Å": 5.4, "neighbours": 8, "spins": "parallel", "J_meV": -0.25}, {"pair": "Ru–Ru", "distance_Å": 5.52, "neighbours": 4, "spins": "opposed", "J_meV": -0.13}, {"pair": "Ru–Ru", "distance_Å": 6.02, "neighbours": 2, "spins": "parallel", "J_meV": -0.4}, {"pair": "Ru–Ru", "distance_Å": 6.35, "neighbours": 2, "spins": "parallel", "J_meV": -0.54}, {"pair": "Ru–Ru", "distance_Å": 6.35, "neighbours": 2, "spins": "parallel", "J_meV": 0.49}]}, "structure": {"cell": {"a": 6.345, "c": 6.021}, "sites": [["Ru", "4a", 0, 0, 0], ["As", "4a", 0, 0, 0.4878], ["O", "8b", 0, 0.1921, 0.7235], ["O", "8b", 0, 0.191, 0.2558]], "relaxed_in": "r²SCAN", "starting_structure": "a calculated one from the Alexandria database"}, "ground_state": {"method": "r²SCAN", "program": "dft", "energy_above_hull_meV_per_atom": 40, "magnetic_order": "antiferromagnetic"}, "notes_on_the_results": {"notes": ["An oxide or a halide without a gap is often a false metal, whose couplings can be far from the real crystal's.", "In this calculation it is a metal.", "All of one atom's couplings add up to: Ru +18.1 meV. In such a sum each counts as positive where it favours this order. The model fades them out between 12 and 24 Å, and each sum is of the faded ones, though the chief couplings are given whole. In the model, parallel spins lie 21 meV per spin above this order, with the structure held.", "In the model this order is stable against every small turn, so no spiral, canting or other order lies lower.", "Moments this small change their size as they turn, which the model leaves out, so the temperatures may be wrong by a factor of two or more.", "The magnons are from linear spin-wave theory without anisotropy. The higher magnons would be broadened by the electrons' spin flips. The model holds these small moments at a fixed size, so its magnons may be far off.", "The response is on a k-mesh of 729 points, with a smearing of 0.1 eV.", "A metal's distant couplings converge slowly. In our test on 142 metals of up to 16 atoms, by the force theorem, a k-mesh 1.5 times as fine, with the couplings faded out by 36 Å, changed the mean-field temperature by a median 1%. It changed those stiffnesses and magnon speeds that we would give as values by a median 3%, and one in ten by over 14%, and it reversed the order's stability against small turns in 9 of the metals.", "The remaining notes are on the crystal's structure and ground state.", "The ground state leaves out spin–orbit coupling, which is strong on Ru, and can change or remove the moments, and with them the order and any gap."]}, "run_times": {"this_property": ["r²SCAN single point (12 atoms, 5×5×5 k-mesh, spin-polarised, light settings): 13 s on 4 vCPUs (AMD EPYC).", "r²SCAN single point with exchange couplings (12 atoms, 9×9×9 k-mesh, spin-polarised): 15 min on 8 vCPUs (Intel Xeon).", "UppASD, classical Heisenberg Monte Carlo temperature scan with the model's ground state and spin waves (2 spins and 978 couplings per cell, supercells of some thousands of spins): 2.3 min on 2 vCPUs (AMD EPYC).", "Together these used 2.1 vCPU-hours."]}}